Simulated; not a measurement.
{"formula": "Hf2CN", "space_group": "P4/mmm", "property": "orbital make-up of the electronic states", "method": {"name": "r²SCAN, with Löwdin's projections of the states", "program": "our DFT code", "known_error": "In our tests on 61 crystals, our DFT code and VASP agreed within 0.05 eV on a centre and 1 point on a share nine times in ten, but another choice of orbitals often changes a share by 10 to 60% of itself, and typically moves a centre by 0.1 eV, or by 0.3 for an early metal's d and 0.7 for a metal's p."}, "notes": ["Our DFT code projects the states on free atoms' orbitals, made orthogonal by Löwdin's method, and our own script averages over energy, so counts and shares are approximate.", "A shell's centre is the mean energy of the middle 80% of its filled states, over all its element's atoms, and its marks are the means around their 10% and 90% points. Its count includes its share of the bonds, so a formally empty shell has one too.", "What a shell has below the lowest energy that is counted, as in the 2s bands of N, O and F, is left out, so its count can be short.", "Energies are from the Fermi level, and states are counted down to −12 eV. A shell may have gaps between its marks, so its centre is a mean and needn't be a level. Weight in a distant band can pull a mark far out, and the centre too.", "Densities of states are of both spins, and are converged to about 5%, except beside narrow peaks and in dips. Those at the Fermi level are averaged over about 0.1 eV, so beside a steep edge they take in its tail.", "The rest of the states lies in shells that aren't named, such as most elements' outer s, or in no orbital, as between the atoms. Most metals' empty p shells aren't projected on, so their neighbours' counts and shares take in part of that weight.", "These states are calculated without spin–orbit coupling, which would split Hf 5d."], "caution": "The crystal's structure or ground state is in some doubt; see the notes after the results.", "structure": {"cell": {"a": 3.242, "c": 4.579}, "sites": [["Hf", "1a", 0, 0, 0], ["Hf", "1d", 0.5, 0.5, 0.5], ["C", "1b", 0, 0, 0.5], ["N", "1c", 0.5, 0.5, 0]], "relaxed_in": "r²SCAN", "starting_structure": "a calculated one from the Open Quantum Materials Database"}, "values": {"filled_shells": {"Hf 5d": {"electrons_per_atom": 2.5, "centre_eV": -4.47, "lower_mark_eV": -8.3, "upper_mark_eV": -1.3}, "C 2p": {"electrons_per_atom": 3.4, "centre_eV": -3.87, "lower_mark_eV": -5.8, "upper_mark_eV": -2.0}, "N 2p": {"electrons_per_atom": 4.1, "centre_eV": -5.42, "lower_mark_eV": -7.0, "upper_mark_eV": -3.7}}, "states_at_the_fermi_level_per_eV_per_atom": 0.21, "mean_states_per_eV_per_atom_in_ranges_from_the_fermi_level": {"−1.5 to 0 eV": 0.16, "−0.3 to 0 eV": 0.19, "0 to 0.3 eV": 0.22, "0 to 1.5 eV": 0.28}, "shares_at_the_fermi_level_percent": {"Hf 5d": 71, "C 2p": 14, "N 2p": 10, "the rest": 4}, "states_at_the_fermi_level_per_eV_per_atom_of_its_element": {"Hf 5d": 0.29, "C 2p": 0.12, "N 2p": 0.087}}, "ground_state": {"method": "r²SCAN", "program": "our DFT code", "energy_above_hull_meV_per_atom": 12, "magnetic_order": "none"}, "notes_on_the_results": {"notes": ["Within 1.5 eV of the Fermi level the density of states, per eV and atom and averaged over about 0.1 eV, is highest (0.35) at the upper end of that range. Within 1.5 eV of the Fermi level it is lowest (0.090) at the lower end of that range.", "The remaining notes are on the crystal's structure and ground state.", "The crystal lies 12 meV per atom above another structure of this formula, one from our own calculations in space group I4_1/amd."]}, "run_times": {"this_property": ["Our DFT code, r²SCAN single point with density of states (4 atoms, 968 k-points, 5,600-point k-mesh for the density of states): 19 s on 4 vCPUs (AMD EPYC)."]}}